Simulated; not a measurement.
{"formula": "Rb2TlAcF8", "space_group": "P2/m", "property": "refractive index and optical absorption", "method": {"name": "r²SCAN by independent particles, moved to HSE06's gap, without excitons, local fields, phonons or spin–orbit coupling", "program": "dft", "known_error": "In our tests on 54 crystals with direct gaps over 1.2 eV, it missed the refractive index measured below the gap by 3% on average, while Abbe numbers were about a quarter too high, and absorption near the edge was often only half the measured."}, "notes": ["If p, d or f levels of Tl form a band edge, spin–orbit coupling mixes them, which can brighten a weak or forbidden transition, though not one that parity forbids, and can shrink the spread between polarisations.", "The onsets rest on HSE06's gap, which is too narrow in such halides, and leave out excitons, which lower a real edge and so take back part of that error. In our tests on five, that gap lay from 1.5 eV under the measured edge of absorption to 0.3 above it.", "The remaining notes are on the crystal's structure and ground state.", "The gap of a halide in r²SCAN is typically 25 to 35% too narrow, by our tests."], "values": {"refractive_index_at_long_wavelengths": 1.53, "electronic_permittivity": 2.35, "refractive_index_at_589_nm": 1.55, "refractive_index_at_589_nm_by_polarisation": {"at 33° from c": 1.52, "along b": 1.55, "at 37° from a": 1.57}, "birefringence_at_long_wavelengths": 0.042, "birefringence_at_589_nm": 0.045, "abbe_number": 54, "onset_of_direct_absorption_at_1_per_μm_eV": 5.32, "onset_above_band_gap_eV": 0.19, "onset_of_direct_absorption_at_10_per_μm_eV": 5.77, "direct_absorption_at_589_nm_per_μm": 0, "efficiency_of_an_ideal_solar_cell_0.5_μm_thick_by_direct_absorption_percent": 0.0}, "structure": {"cell": {"a": 4.148, "b": 8.044, "c": 6.52, "beta": 93.17}, "sites": [["Rb", "2i", 0, 0.235, 0], ["Tl", "1g", 0.5, 0, 0.5], ["Ac", "1h", 0.5, 0.5, 0.5], ["F", "2m", 0.0591, 0, 0.3102], ["F", "2n", 0.0078, 0.5, 0.7163], ["F", "4o", 0.4659, 0.2314, 0.7016]], "relaxed_in": "r²SCAN", "starting_structure": "a calculated one from the Alexandria database"}, "ground_state": {"method": "r²SCAN", "program": "dft", "energy_above_hull_meV_per_atom": 69, "magnetic_order": "none"}, "notes_on_the_results": {"notes": ["Every transition is moved up by 1.27 eV, which makes the least direct gap 5.19 eV, as in HSE06. The band gap in HSE06 is 5.13 eV, and without phonons nothing is absorbed between the two.", "The transition across r²SCAN's least direct gap, at Γ, is forbidden or nearly so: its Kane energy 2|p|²/m is under 0.01 eV. The first transition at that point whose mean Kane energy is 1 eV or more lies 2.09 eV higher.", "Some polarisation reaches 1 per μm at 5.27 eV, and at 5.73 eV all of them do, a spread of 0.46 eV. The first polarisation lies at 43° from c and the last at 39° from c, 82° apart.", "Up to 12 eV, the mean ε₂, smoothed by 0.1 eV, has peaks of 1.1 at 6.1 eV and 1.5 at 7.7 eV."]}, "run_times": {"this_property": ["HSE06 single point with band energies (12 atoms, 24 k-points, bands at 6 k-points): 9 s on 16 vCPUs (AMD EPYC).", "r²SCAN single point with independent-particle optics, 2 runs (12 atoms, 84 k-points): 17 s (1 k-point for the optics, 36 empty bands) and 3.0 min (56 empty bands, k·p interpolation between the k-points) on 4 vCPUs (AMD EPYC).", "Together these used 16 vCPU-minutes."]}}